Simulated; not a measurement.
{"formula": "Sr5Al2Bi", "space_group": "I4/mcm", "property": "orbital make-up of the electronic states", "method": {"name": "r²SCAN, with Löwdin's projections of the states", "program": "our DFT code", "known_error": "In our tests on 61 crystals, our DFT code and VASP agreed within 0.05 eV on a centre and 1 point on a share nine times in ten, but another choice of orbitals often changes a share by 10 to 60% of itself, and typically moves a centre by 0.1 eV, or by 0.3 for an early metal's d and 0.7 for a metal's p."}, "notes": ["Our DFT code projects the states on free atoms' orbitals, made orthogonal by Löwdin's method, and our own script averages over energy, so counts and shares are approximate.", "A shell's centre is the mean energy of the middle 80% of its filled states, over all its element's atoms, and its marks are the means around their 10% and 90% points. Its count includes its share of the bonds, so a formally empty shell has one too.", "Energies are from the Fermi level, and states are counted down to −17 eV. A shell may have gaps between its marks, so its centre is a mean and needn't be a level. Weight in a distant band can pull a mark far out, and the centre too.", "Densities of states are of both spins, and are converged to about 5%, except beside narrow peaks and in dips. Those at the Fermi level are averaged over about 0.1 eV, so beside a steep edge they take in its tail.", "The rest of the states lies in shells that aren't named, such as most elements' outer s, or in no orbital, as between the atoms. Most metals' empty p shells aren't projected on, so their neighbours' counts and shares take in part of that weight.", "The empty d shell of Sr is projected on for the shares, and not for the counts.", "The d shell of Sr is wide enough to take in part of the neighbours' states, so its weight at the Fermi level can be too high.", "These states are calculated without spin–orbit coupling, which would split Bi 6p."], "caution": "The crystal's structure or ground state is in some doubt; see the notes after the results.", "structure": {"cell": {"a": 8.696, "c": 15.819}, "sites": [["Sr", "4c", 0, 0, 0], ["Sr", "16l", 0.1752, 0.6752, 0.1411], ["Al", "8h", 0.3924, 0.8924, 0], ["Bi", "4a", 0, 0, 0.25]], "relaxed_in": "r²SCAN", "starting_structure": "a calculated one from the Alexandria database"}, "values": {"filled_shells": {"Al 3p": {"electrons_per_atom": 3.2, "centre_eV": -1.09, "lower_mark_eV": -3.2, "upper_mark_eV": -0.3}, "Bi 6s": {"electrons_per_atom": 1.9, "centre_eV": -10.62, "lower_mark_eV": -10.7, "upper_mark_eV": -10.2}, "Bi 6p": {"electrons_per_atom": 4.9, "centre_eV": -2.14, "lower_mark_eV": -2.8, "upper_mark_eV": -1.0}}, "states_at_the_fermi_level_per_eV_per_atom": 0.41, "mean_states_per_eV_per_atom_in_ranges_from_the_fermi_level": {"−1.5 to 0 eV": 0.67, "−0.3 to 0 eV": 0.56, "0 to 0.3 eV": 0.4, "0 to 1.5 eV": 0.73}, "shares_at_the_fermi_level_percent": {"Sr 4d": 53, "Al 3p": 33, "Bi 6p": 2, "the rest": 12}, "states_at_the_fermi_level_per_eV_per_atom_of_its_element": {"Sr 4d": 0.35, "Al 3p": 0.54, "Bi 6s": 0.003, "Bi 6p": 0.07}}, "ground_state": {"method": "r²SCAN", "program": "our DFT code", "energy_above_hull_meV_per_atom": 26, "magnetic_order": "ferromagnetic", "kind_of_order_is_decided_in_this_method": false}, "notes_on_the_results": {"notes": ["Within 1.5 eV of the Fermi level the density of states, per eV and atom and averaged over about 0.1 eV, is highest (1.55) at the upper end of that range. Within 1.5 eV of the Fermi level it is lowest (0.35) at +0.10 eV.", "The remaining notes are on the crystal's structure and ground state.", "The magnetic order is undecided, since the lowest states are too close to rank with confidence. DFT often gives a metal weak moments that the real one lacks, so this one's may not be real."]}, "run_times": {"this_property": ["Our DFT code, r²SCAN single point with density of states, 2 runs (16 atoms, 5×5×5 k-mesh, 9×9×9 k-mesh for the density of states, spin-polarised): 83 to 99 s each on 16 vCPUs (AMD EPYC).", "Of these, the runs added for the analysis of the shells (methods run: r²SCAN) used 22 vCPU-minutes.", "Of these, the runs added for the analysis of the Fermi level (methods run: r²SCAN) used 26 vCPU-minutes.", "A calculation may also rest on runs that weren't added for it."]}}